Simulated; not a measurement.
{"material": "amorphous SiO₂/largely crystalline HfO₂ with an oxide layer of B, at 3.6×10¹⁴ cations/cm²", "family": "thinner and thicker dipole layers between amorphous silica and largely crystalline hafnia", "design": {"dopant": "B", "codopant": null, "share": 50, "cations": 4}, "added_cations_1e14_per_cm2": {"B": 3.63}, "method": "Learned potentials made this structure. NEP89 quenched the two films, and PET-MAD relaxed them, and then, with every mass set to 25 u, melted the middle of the stack at 5000 K, held it at 3200 K for 4.5 ps, cooled it to 1400 K in 9 ps and then to 100 K, and relaxed it. r²SCAN at 500 eV (PAW, Γ point, dipole correction) then relaxed it for up to 12 steps, towards 0.12 eV/Å. Atoms tagged 0 stayed where the potentials put them, and those tagged 2 moved as one body. The undoped stacks' and crystalline oxides' values were calculated beforehand in the DFT code, with the same PAW files. A threshold shift is the vacuum step of a blank, which is the same stack with a layer of HfO₂, less this stack's. The blank's layer has as many cations as this one. What HSE06 adds to the blank is taken from a blank with eight. No cell was tested for whether bonds still join the silica to the hafnia.", "check_against_measurements": "At this dose the method failed its check. With La, Al and Y, mean shifts from the blank were 0.165 V off, where predicting no shift gives 0.166, though the three came out in the measured order. From the stack with no layer, which wasn't the check's zero, they were 0.05 V off. The measured values were interpolated or scaled from other doses, and the other elements and quantities are unchecked at this one. No measured shift was compared for B.", "limits": "There is no silicon channel, gate metal or fixed charge, and the layer was put at the interface by hand. The potentials have no explicit long-range electrostatics. PET-MAD's energies favour large dipoles more than r²SCAN's do, so it probably exaggerates differences between layers. The slab's free faces can set its gap. The melt's height is fixed by an assumed volume for each oxide, which the added thickness mostly repeats.", "note": "This is one small glass. Its step scatters from glass to glass by 0.6 to 1.2 V, depending on the layer, so only the mean of many is a prediction. A state's shares are as the DFT code divides it among the atoms, and another division would give other shares.", "zero_of_the_shifts": "The blank only adds HfO₂ to HfO₂, which should shift nothing, yet its vacuum step lies 0.21 ± 0.05 V from that of the stack with no layer, for an unknown cause. So the zero of these shifts is unsure by about that much, and those from the blank were mostly more negative than the measured ones. This layer's mean shift is negative from the blank and positive from the stack with no layer, so the calculation doesn't show which way it moves a threshold.", "threshold_shift_of_all_cells_V": {"mean": -0.098, "standard_error": 0.08, "cells": 127, "mean_from_the_stack_with_no_layer": 0.111}, "r2SCAN": {"vacuum_step_hafnia_less_silica_eV": -3.104, "slab_gap_eV": 2.028, "highest_filled_state_shares": {"Si": 0.05, "O": 0.95, "Hf": 0.0, "B": 0.0}, "lowest_empty_state_shares": {"Si": 0.0, "O": 0.42, "Hf": 0.57, "B": 0.01}, "threshold_shift_V": 1.872, "largest_force_left_eV_per_angstrom": 0.391, "dopants": {"B": {"effective_coordination_number": 2.71, "oxygen_bond_angstrom": 1.342, "share_of_its_oxygens_on_Si": 0.0, "share_of_its_oxygens_on_Hf": 0.9}}, "Si_O_Si_bridges": 48, "oxygens_on_one_Si": 1, "O_O_bonds": 0}, "structure_from_the_learned_potentials": {"cell_angstrom": [10.5, 10.5, 28.0], "elements": "Si Si O O Si O Si O Si Si O O O O O O Si O O Si O O Si O O O O O Si O O O O Si O O Si Si O O Si O Si Si O O Si Si O O O O O O Si O O O O O O O Si O O Si O Si Si O O Si O O O Hf Hf O Hf Hf O Hf Hf O O O O O O Hf O O O O O O O O O Hf Hf O O O Hf Hf O O O Hf O O O O Hf O Hf O O Hf Hf O Hf Hf Hf Hf O O O O O Hf O Hf O O O O O Hf O O O Hf B O O B O O B O B O", "tags": "1010111100011110001000011011000000011001111000111010100111000110000100011122122211121221221112212221211211121222212111221211212111222211212111221111111111", "positions_angstrom": [[0.996, 4.127, 12.007], [3.743, 7.962, 6.38], [9.769, 7.59, 13.677], [6.683, 7.696, 8.275], [9.439, 6.533, 12.435], [1.238, 7.84, 9.702], [6.467, 9.776, 12.18], [2.735, 5.645, 9.454], [7.82, 4.75, 7.433], [2.595, 2.684, 7.709], [5.491, 1.182, 6.546], [2.86, 0.911, 13.098], [5.192, 5.54, 12.762], [5.504, 0.354, 13.007], [6.028, 9.862, 10.614], [7.615, 5.301, 8.951], [2.109, 6.927, 8.689], [10.08, 1.79, 8.546], [6.169, 6.735, 10.686], [6.416, 6.373, 9.159], [4.412, 10.348, 8.508], [3.906, 3.559, 8.028], [4.159, 0.345, 6.972], [0.118, 10.163, 16.588], [6.223, 8.232, 12.749], [9.396, 4.462, 7.269], [4.51, 3.018, 12.948], [4.378, 1.308, 10.879], [6.806, 7.455, 6.663], [1.114, 6.364, 7.557], [6.284, 1.548, 9.043], [2.072, 2.208, 9.145], [2.573, 7.153, 5.528], [4.028, 4.717, 9.149], [5.128, 5.672, 8.496], [0.57, 3.656, 10.53], [10.145, 8.195, 9.834], [6.64, 1.864, 7.477], [7.368, 5.939, 6.407], [2.558, 4.736, 12.204], [1.325, 1.232, 12.555], [10.476, 5.281, 12.57], [9.479, 0.21, 11.681], [9.496, 8.738, 6.735], [3.752, 9.564, 6.08], [1.523, 3.654, 7.036], [4.305, 1.37, 12.498], [0.524, 2.063, 9.932], [4.568, 4.167, 10.568], [0.493, 5.216, 5.34], [7.854, 6.116, 12.652], [6.892, 3.44, 7.2], [1.01, 2.79, 12.938], [9.544, 8.254, 8.296], [1.056, 6.641, 5.965], [9.524, 7.107, 10.902], [9.872, 9.584, 10.572], [1.381, 1.029, 10.97], [3.296, 7.754, 7.944], [2.926, 1.389, 6.819], [8.011, 1.134, 7.08], [0.084, 0.204, 12.982], [4.139, 4.415, 12.092], [10.473, 7.84, 5.783], [5.292, 7.533, 6.047], [9.605, 1.288, 7.052], [10.063, 10.273, 6.67], [5.249, 0.512, 9.745], [0.107, 3.94, 6.332], [7.954, 8.522, 6.193], [10.096, 2.412, 5.943], [6.372, 6.653, 12.274], [0.744, 9.189, 18.961], [8.72, 9.087, 18.649], [1.975, 3.983, 20.843], [8.694, 0.482, 22.225], [1.952, 9.302, 17.229], [4.693, 7.488, 20.65], [3.448, 0.484, 22.235], [6.109, 2.234, 21.124], [9.237, 1.977, 14.981], [4.712, 7.478, 18.611], [5.125, 4.01, 15.203], [9.945, 3.987, 20.639], [5.815, 0.185, 16.855], [9.944, 0.485, 20.643], [4.744, 2.238, 22.601], [7.975, 9.713, 15.444], [4.694, 0.488, 20.647], [0.861, 5.734, 21.125], [0.317, 2.159, 18.981], [3.899, 5.915, 15.158], [8.26, 0.96, 17.552], [9.942, 7.486, 20.64], [1.974, 7.486, 20.845], [2.845, 0.537, 17.251], [9.992, 2.237, 22.599], [7.552, 9.235, 22.649], [7.551, 5.73, 22.654], [7.14, 9.204, 17.345], [6.108, 9.234, 21.127], [5.759, 3.945, 17.339], [6.639, 5.281, 15.422], [2.301, 2.235, 22.66], [9.889, 7.401, 18.42], [9.899, 0.345, 18.44], [3.467, 6.033, 18.147], [2.302, 9.235, 22.659], [5.956, 7.564, 17.011], [3.446, 7.485, 22.236], [7.223, 0.484, 20.833], [4.694, 3.992, 20.649], [1.974, 0.485, 20.846], [5.931, 9.281, 19.026], [0.861, 2.234, 21.128], [6.196, 2.414, 15.029], [9.668, 8.552, 15.399], [3.973, 2.718, 18.355], [9.993, 9.231, 22.599], [8.697, 7.481, 22.226], [10.231, 4.043, 18.408], [7.55, 2.232, 22.648], [4.499, 0.423, 18.364], [7.072, 5.796, 17.229], [0.86, 9.234, 21.128], [2.926, 4.372, 18.832], [7.224, 3.985, 20.834], [3.086, 8.191, 15.852], [9.572, 3.606, 16.615], [3.263, 3.334, 15.721], [7.22, 7.482, 20.841], [3.446, 3.984, 22.236], [9.992, 5.732, 22.596], [8.697, 3.982, 22.224], [6.085, 5.964, 19.033], [0.972, 2.575, 15.549], [4.743, 5.735, 22.611], [3.457, 9.058, 18.596], [2.3, 5.735, 22.656], [7.575, 1.221, 15.675], [0.502, 7.659, 16.752], [8.475, 7.484, 16.703], [4.745, 9.237, 22.605], [6.106, 5.732, 21.132], [5.352, 2.992, 18.23], [9.527, 1.629, 10.952], [8.023, 10.247, 12.356], [10.109, 2.731, 15.683], [8.842, 5.583, 18.356], [1.646, 3.865, 17.396], [3.494, 7.04, 15.489], [6.076, 2.113, 18.957], [2.011, 3.218, 16.164], [0.897, 5.624, 19.042]]}, "structure_after_r2SCAN": {"cell_angstrom": [10.5, 10.5, 28.0], "elements": "Si Si O O Si O Si O Si Si O O O O O O Si O O Si O O Si O O O O O Si O O O O Si O O Si Si O O Si O Si Si O O Si Si O O O O O O Si O O O O O O O Si O O Si O Si Si O O Si O O O Hf Hf O Hf Hf O Hf Hf O O O O O O Hf O O O O O O O O O Hf Hf O O O Hf Hf O O O Hf O O O O Hf O Hf O O Hf Hf O Hf Hf Hf Hf O O O O O Hf O Hf O O O O O Hf O O O Hf B O O B O O B O B O", "tags": "1010111100011110001000011011000000011001111000111010100111000110000100011122122211121221221112212221211211121222212111221211212111222211212111221111111111", "positions_angstrom": [[0.945, 4.048, 11.985], [3.743, 7.962, 6.38], [9.549, 7.428, 13.532], [6.683, 7.696, 8.275], [9.3, 6.365, 12.297], [1.224, 7.794, 9.73], [6.496, 9.696, 12.128], [2.736, 5.643, 9.457], [7.82, 4.75, 7.433], [2.595, 2.684, 7.709], [5.491, 1.182, 6.546], [2.877, 0.801, 13.083], [5.012, 5.63, 12.674], [5.593, 0.319, 13.072], [6.03, 9.839, 10.594], [7.615, 5.301, 8.951], [2.109, 6.927, 8.689], [10.08, 1.79, 8.546], [6.12, 6.791, 10.649], [6.416, 6.373, 9.159], [4.412, 10.348, 8.508], [3.906, 3.559, 8.028], [4.159, 0.345, 6.972], [-0.632, 9.579, 16.375], [6.191, 8.191, 12.724], [9.396, 4.462, 7.269], [4.377, 2.992, 12.966], [4.429, 1.265, 10.92], [6.806, 7.455, 6.663], [1.114, 6.364, 7.557], [6.284, 1.548, 9.043], [2.072, 2.208, 9.145], [2.573, 7.153, 5.528], [4.028, 4.717, 9.149], [5.128, 5.672, 8.496], [0.521, 3.588, 10.517], [10.124, 8.115, 9.82], [6.64, 1.864, 7.477], [7.368, 5.939, 6.407], [2.473, 4.712, 12.159], [1.338, 1.151, 12.527], [10.353, 5.146, 12.532], [9.497, 0.13, 11.683], [9.496, 8.738, 6.735], [3.752, 9.564, 6.08], [1.523, 3.654, 7.036], [4.305, 1.309, 12.517], [0.53, 2.011, 9.91], [4.528, 4.12, 10.572], [0.493, 5.216, 5.34], [7.712, 5.958, 12.565], [6.892, 3.44, 7.2], [1.053, 2.715, 12.921], [9.544, 8.254, 8.296], [1.056, 6.641, 5.965], [9.441, 6.967, 10.795], [9.868, 9.463, 10.626], [1.412, 0.981, 10.942], [3.296, 7.754, 7.944], [2.926, 1.389, 6.819], [8.011, 1.134, 7.08], [0.1, 0.152, 12.956], [4.058, 4.429, 12.066], [10.473, 7.84, 5.783], [5.292, 7.533, 6.047], [9.605, 1.288, 7.052], [10.063, 10.273, 6.67], [5.263, 0.501, 9.729], [0.107, 3.94, 6.332], [7.954, 8.522, 6.193], [10.096, 2.412, 5.943], [6.262, 6.615, 12.22], [-0.027, 8.622, 18.752], [7.959, 8.473, 18.475], [1.203, 3.373, 20.628], [7.922, -0.128, 22.01], [1.215, 8.689, 17.032], [3.921, 6.878, 20.435], [2.676, -0.126, 22.02], [5.336, 1.624, 20.91], [8.244, 1.463, 14.776], [3.959, 6.878, 18.387], [4.232, 3.439, 15.193], [9.173, 3.376, 20.424], [4.992, -0.528, 16.6], [9.172, -0.125, 20.428], [3.972, 1.627, 22.386], [7.208, 9.025, 15.212], [3.921, -0.122, 20.432], [0.089, 5.124, 20.91], [-0.523, 1.537, 18.762], [3.174, 5.349, 14.909], [7.436, 0.2, 17.216], [9.17, 6.875, 20.425], [1.202, 6.876, 20.63], [2.089, -0.082, 16.993], [9.22, 1.627, 22.384], [6.78, 8.625, 22.434], [6.779, 5.12, 22.439], [6.403, 8.602, 17.134], [5.336, 8.624, 20.912], [4.683, 3.472, 17.321], [5.886, 4.553, 15.327], [1.529, 1.624, 22.445], [9.127, 6.79, 18.238], [9.078, -0.267, 18.207], [2.646, 5.477, 17.936], [1.53, 8.625, 22.444], [5.19, 6.945, 16.784], [2.674, 6.874, 22.022], [6.451, -0.126, 20.618], [3.922, 3.382, 20.434], [1.201, -0.126, 20.632], [5.17, 8.663, 18.813], [0.089, 1.624, 20.913], [5.14, 1.759, 15.214], [8.983, 8.035, 15.27], [3.074, 2.008, 18.256], [9.221, 8.62, 22.384], [7.925, 6.871, 22.011], [9.402, 3.429, 18.221], [6.778, 1.622, 22.433], [3.72, -0.19, 18.132], [6.341, 5.234, 17.05], [0.088, 8.623, 20.913], [2.111, 3.783, 18.55], [6.452, 3.374, 20.62], [2.347, 7.603, 15.638], [8.64, 3.02, 16.468], [2.328, 2.8, 15.547], [6.448, 6.872, 20.626], [2.674, 3.374, 22.021], [9.22, 5.122, 22.381], [7.924, 3.372, 22.009], [5.326, 5.404, 18.841], [0.005, 2.079, 15.289], [3.971, 5.125, 22.396], [2.68, 8.456, 18.401], [1.528, 5.125, 22.441], [6.608, 0.522, 15.3], [-0.226, 7.057, 16.6], [7.739, 6.866, 16.549], [3.973, 8.627, 22.39], [5.334, 5.122, 20.917], [4.431, 2.391, 18.107], [9.53, 1.536, 10.938], [8.034, 10.143, 12.348], [9.139, 2.194, 15.475], [8.067, 4.996, 18.234], [0.741, 3.277, 17.185], [2.754, 6.468, 15.245], [5.262, 1.512, 18.718], [1.06, 2.669, 15.93], [0.13, 4.996, 18.843]]}, "run_times": ["melt and quench of 2 cells with the learned potential PET-MAD, 64 runs (154 atoms): 2,157 to 5,452 s each on 4 vCPUs (AMD EPYC, Intel Xeon).", "r²SCAN relaxation, 128 runs (154 atoms): 102 to 802 s each on 16 vCPUs (AMD EPYC, Intel Xeon).", "HSE06 single point, 4 runs (154 atoms): 323 to 417 s each on 16 vCPUs (AMD EPYC)."]}